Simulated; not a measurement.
{"formula": "Na3ErSb2Te6", "space_group": "C2/m", "property": "relaxed structure and formation energy", "method": {"name": "r²SCAN+rVV10", "program": "our DFT code"}, "notes": ["A learned potential took the relaxation's first steps, and DFT finished it. No distortion of lower symmetry was looked for, except any that an order of spins or orbitals brings, so the crystal may be unstable against one.", "The values with spin–orbit coupling rest on a further run, with no atom moved. All the others leave it out. In our tests on six compounds, our DFT code and VASP differed by 0.01 eV per atom on average in the coupling's effect on the formation energy.", "The hull is built from a list of measured and predicted phases of these elements, in the same method. Most of those were relaxed by a learned potential and then loosely by DFT, which in a few left the potential's cell as it was.", "A label such as Na1 counts that element's sites, in the structure's order.", "The formation energy is relative to bcc Na, hcp Er (taken without spin, though weak 5d moments would lower that metal by about 20 meV per atom in r²SCAN with 4f frozen), rhombohedral Sb and trigonal Te.", "Our list of phases has no other structure of this formula, so none was compared.", "Er is calculated as trivalent, with its 4f electrons held in the core, so their moment and levels are left out. Its PAW file is pslibrary's, regenerated with an added f projector that was set by agreement with VASP.", "Holding 4f in the core leaves false steps in formation energy from one lanthanide to the next. The energy above the hull mostly cancels these steps. A frozen 4f shell overstates the lanthanides' contraction. In our r²SCAN tests against measured cells, insulators' volumes were typically 2% too large with Pr or Nd and 1 to 2% too small with Dy to Tm, against 0.5% too large with Y, La or Lu.", "The gap in r²SCAN+rVV10 is typically 20 to 30% too narrow, by our tests.", "With spin–orbit coupling a gap in r²SCAN+rVV10 is usually too narrow, so it needn't be nearer the real one than the gap without.", "Its values with spin–orbit coupling are our DFT code's without it, plus the changes that VASP finds in r²SCAN, since our DFT code can't add it with our PAW files that hold 4f electrons in the core."], "values": {"formation_energy_eV_per_atom": -0.869, "energy_above_hull_meV_per_atom": 3, "band_gap_eV": 1.49, "gap_is_direct": false, "least_direct_gap_eV": 1.75, "density_g_per_cm3": 5.56, "volume_Å3_per_atom": 30.98, "magnetic_order_without_4f_moments": "none", "formation_energy_with_spin_orbit_eV_per_atom": -0.856, "band_gap_with_spin_orbit_eV": 1.37, "least_direct_gap_with_spin_orbit_eV": 1.6, "dimensions_of_bonding": 3, "is_polar": false, "nearest_neighbours_Å": {"Er–Te": 3.06, "Sb–Te": 3.07, "Na–Te": 3.19}, "neighbours": {"Na1": "6 Te at 3.22 Å [NaTe₆ octahedron, angles 86 to 94°]", "Na2": "6 Te (2 at 3.19, 2 at 3.22 and 2 at 3.25 Å) [NaTe₆ octahedron, angles 85 to 96°]", "Er": "6 Te (4 at 3.06 and 2 at 3.07 Å) [ErTe₆ octahedron]", "Sb": "6 Te at 3.07 Å [SbTe₆ octahedron]", "Te1": "1 Er at 3.07 Å, 2 Sb at 3.07 Å and 3 Na (1 at 3.22 and 2 at 3.25 Å)", "Te2": "1 Er at 3.06 Å, 2 Sb at 3.07 Å and 3 Na (1 at 3.19 and 2 at 3.22 Å)"}, "lowest_mixture_of_other_formulas": [{"formula": "NaSbTe2", "space_group": "R-3m", "share_of_atoms": 0.667, "formation_energy_eV_per_atom": -0.532, "structure_is_from": "the Materials Project"}, {"formula": "NaErTe2", "space_group": "R-3m", "share_of_atoms": 0.333, "formation_energy_eV_per_atom": -1.552, "structure_is_by_analogy": true}], "energy_above_that_mixture_meV_per_atom": 3}, "structure": {"cell": {"a": 7.601, "b": 13.164, "c": 7.85, "beta": 108.79}, "sites": [["Na", "2a", 0, 0, 0], ["Na", "4g", 0, 0.329, 0], ["Er", "2d", 0, 0.5, 0.5], ["Sb", "4h", 0, 0.1662, 0.5], ["Te", "4i", 0.2457, 0, 0.7342], ["Te", "8j", 0.243, 0.3338, 0.7318]], "relaxed_in": "r²SCAN+rVV10", "before_relaxation": {"source": "a calculated one from the Alexandria database", "space_group": "C2/m", "cell": {"a": 7.681, "b": 13.313, "c": 7.985, "beta": 108.69}, "sites": [["Na", "2a", 0, 0, 0], ["Na", "4g", 0, 0.3277, 0], ["Er", "2d", 0, 0.5, 0.5], ["Sb", "4h", 0, 0.1659, 0.5], ["Te", "4i", 0.2449, 0, 0.7309], ["Te", "8j", 0.2419, 0.3339, 0.7282]]}}, "notes_on_the_results": {"notes": ["Through its 6 Te, each Na shares edges with 6 Na, 2 Er and 4 Sb, and corners with 2 Er and 4 Sb. Through its 6 Te, Er shares edges with 6 Na and 6 Sb, and corners with 6 Na. Through its 6 Te, Sb shares edges with 6 Na, 3 Er and 3 Sb, and corners with 6 Na.", "No moments survive from a start with parallel spins.", "The band gap is indirect, from the zone-boundary point k = (0, 1, 0) to a point near k = (0, 0.84, 0.5). The least direct gap lies at the zone-boundary point k = (0, 1, 0). Here k is in the reciprocal axes of the conventional cell.", "In VASP's r²SCAN, the gap with spin–orbit coupling is 1.39 eV, against 1.51 eV without it. Its band edges weren't searched for again with spin–orbit coupling, so its gap with that may be too wide."], "on_the_method": {"known_error": "On compounds with a large volume per atom in our tests, it missed measured formation enthalpies by 0.06 eV per atom and volumes by 1.7% on average. Its competing phases and elements may have used any of our builds. Put on one zero, their energies agreed within 0.13 meV per atom in nine of ten, but about one magnetic run in fifty ended in another state."}}, "run_times": {"relaxation_and_ground_state": ["The learned potential PET-OMat, first guess at the structure, which DFT may not use (12 atoms): 8 s on 4 vCPUs (AMD EPYC).", "Our DFT code, r²SCAN+rVV10 single point (12 atoms, 3×3×3 k-mesh, spin-polarised): 18 s on 4 vCPUs (Intel Xeon).", "Our DFT code, r²SCAN+rVV10 single point (12 atoms, 96 k-points): 10 s on 16 vCPUs (Intel Xeon).", "Our DFT code, r²SCAN+rVV10 relaxation (12 atoms, 3×3×3 k-mesh, 5 steps): 23 s on 16 vCPUs (Intel Xeon).", "Our DFT code, r²SCAN+rVV10 single point with band energies, 3 runs (12 atoms, 3×3×3 k-mesh): from 10 s (bands at 73 k-points) to 19 s (bands at 53 k-points) on 16 vCPUs (Intel Xeon), summing to 43 s.", "Our DFT code, r²SCAN+rVV10 single point with band energies (12 atoms, 3×3×3 k-mesh, bands at 15 k-points): 21 s on 4 vCPUs (Intel Xeon)."]}}